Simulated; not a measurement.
{"formula": "YbHg3", "space_group": "P6_3/mmc", "property": "orbital make-up of the electronic states", "method": {"name": "r²SCAN, with Löwdin's projections of the states", "program": "our DFT code", "known_error": "In our tests on 61 crystals, our DFT code and VASP agreed within 0.05 eV on a centre and 1 point on a share nine times in ten, but another choice of orbitals often changes a share by 10 to 60% of itself, and typically moves a centre by 0.1 eV, or by 0.3 for an early metal's d and 0.7 for a metal's p."}, "notes": ["Our DFT code projects the states on free atoms' orbitals, made orthogonal by Löwdin's method, and our own script averages over energy, so counts and shares are approximate.", "A shell's centre is the mean energy of the middle 80% of its filled states, over all its element's atoms, and its marks are the means around their 10% and 90% points. Its count includes its share of the bonds, so a formally empty shell has one too.", "Energies are from the Fermi level, and states are counted down to −12 eV, or −17 for Yb 5d and Hg 5d. A shell may have gaps between its marks, so its centre is a mean and needn't be a level. Weight in a distant band can pull a mark far out, and the centre too.", "Densities of states are of both spins, and are converged to about 5%, except beside narrow peaks and in dips. Those at the Fermi level are averaged over about 0.1 eV, so beside a steep edge they take in its tail.", "The rest of the states lies in shells that aren't named, such as most elements' outer s, or in no orbital, as between the atoms. Most metals' empty p shells aren't projected on, so their neighbours' counts and shares take in part of that weight.", "The d shell of Yb is wide enough to take in part of the neighbours' states, so its weight in the filled states and at the Fermi level can be too high.", "These states are calculated without spin–orbit coupling, which would split Hg 5d and Yb 4f.", "The remaining notes are on the crystal's structure and ground state.", "r²SCAN binds trivalent Yb too weakly, by about 0.6 eV for each Yb atom beyond its usual error, and divalent YbCl₂ by 0.4, in our tests against measurement. It also puts Yb's filled 4f levels too high, which narrows the gap of a compound of divalent Yb or closes it."], "caution": "The crystal's structure or ground state is in some doubt; see the notes after the results.", "structure": {"cell": {"a": 6.622, "c": 5.043}, "sites": [["Yb", "2c", "1/3", "2/3", 0.25], ["Hg", "6h", 0.8358, 0.6716, 0.25]], "relaxed_in": "r²SCAN", "starting_structure": "a calculated one from the Materials Project"}, "values": {"filled_shells": {"Yb 5d": {"electrons_per_atom": 2.5, "centre_eV": -3.39, "lower_mark_eV": -7.9, "upper_mark_eV": -0.3}, "Yb 4f": {"electrons_per_atom": 13.8, "centre_eV": -0.41, "lower_mark_eV": -0.5, "upper_mark_eV": -0.3}, "Hg 5d": {"electrons_per_atom": 9.9, "centre_eV": -7.71, "lower_mark_eV": -8.4, "upper_mark_eV": -7.0}}, "states_at_the_fermi_level_per_eV_per_atom": 0.54, "mean_states_per_eV_per_atom_in_ranges_from_the_fermi_level": {"−1.5 to 0 eV": 2.63, "−0.3 to 0 eV": 0.93, "0 to 0.3 eV": 0.52, "0 to 1.5 eV": 0.47}, "shares_at_the_fermi_level_percent": {"Yb 5d": 35, "Yb 4f": 24, "Hg 5d": 2, "the rest": 39}, "states_at_the_fermi_level_per_eV_per_atom_of_its_element": {"Yb 5d": 0.75, "Yb 4f": 0.52, "Hg 5d": 0.013}}, "ground_state": {"method": "r²SCAN", "program": "our DFT code", "energy_above_hull_meV_per_atom": 0, "magnetic_order": "none"}, "notes_on_the_results": {"notes": ["Within 1.5 eV of the Fermi level the density of states, per eV and atom and averaged over about 0.1 eV, is highest (16.56) at −0.40 eV. It stays above half of that from −0.53 to −0.33 eV. Within 1.5 eV of the Fermi level it is lowest (0.22) at the lower end of that range.", "The remaining notes are on the crystal's structure and ground state.", "Spin–orbit coupling takes the ground state's density of states at the Fermi level from 0.54 to 0.83 per eV per atom. So large a change may come from a sharp peak, and is then unreliable."]}, "run_times": {"this_property": ["Our DFT code, r²SCAN single point with density of states (8 atoms, 252 k-points, 1,872-point k-mesh for the density of states): 60 s on 4 vCPUs (AMD EPYC)."]}}